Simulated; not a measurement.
{"material": "amorphous Ta₇₆Al₂₄ oxide", "family": "optical oxide films and glasses", "design": {"base": "Ta", "second": "Al", "second_percent": 24, "third": null, "third_percent": 0, "fourth": null, "fourth_percent": 0}, "nominal_atomic_percent": {"Al": 7.36, "O": 69.33, "Ta": 23.31}, "method": "One cell of this glass, which learned potentials quenched from the melt and DFT then relaxed. One cell's values scatter about the glass's. Springs kept the hot anions from pairing. So fast a quench leaves more disorder than a real glass has, and the composition may really crystallise or unmix. VASP then calculated the cells in r²SCAN+rVV10 at one k-point, without spin. A cell counts as relaxed if no force is over 0.15 eV/Å. A learned potential proposes how the ions follow a strain or a field, and directions in which it slides are pinned. That can leave one cell's modulus a fifth too high. The moduli are Voigt's averages, an upper bound. Neighbours are counted within 1.32 times the cation's usual distance to its three nearest anions, and their means are over the cations. The mean bond length averages each kind of bond's median. The formation energy is from the elements' crystals and molecules, whose runs had their own cutoff and k-meshes, with no correction. The electrons' responses are plain r²SCAN's. The spectrum is of independent electrons on a finer mesh, with the empty bands raised by HSE06's shift. Tauc's line is fitted where α is 30,000 to 200,000 per cm, and no gap is given where it ends well below the cells' lowest transitions. The index is at 633 nm, from ε∞ in a finite field, with that spectrum's dispersion.", "check_against_measurements": {"summary": "Against measurements on dense films and bulk glasses of oxides and oxynitrides, this method's mean error, and its root-mean-square error in a change, were: density 1% low and 5% (45 cases); Young's modulus 18% low and 21% (29 cases); index 1% high and 3% (34 cases); dielectric constant κ 3% low and 37% (76 cases); Tauc gap 13% low and 23% (31 cases, and 1 with no value). Over amorphous materials of all sorts, they were 1% high and 2% for 50 bond lengths, and 1% high and 13% for 53 coordination numbers. No formation energy or thermal conductivity was compared.", "properties": {"density": {"bar": "met", "least_change_taken_as_resolved": "12%"}, "Young's modulus": {"bar": "missed, with an error in a change of 21% (23% among films), against a bar of 11% and 64% for predicting no change", "least_change_taken_as_resolved": "26%"}, "refractive index": {"bar": "missed, with an error in a change of 4.1% among films, against a bar of 3.5% and 19% for predicting no change", "least_change_taken_as_resolved": "7%"}, "dielectric constant κ": {"bar": "missed, with an error in a change of 37% (45% among films), against a bar of 15% and 90% for predicting no change", "least_change_taken_as_resolved": "57%"}, "Tauc gap": {"bar": "missed, with an error in a change of 23%, against a bar of 9% and 39% for predicting no change", "least_change_taken_as_resolved": "26%"}, "mean bond length": {"bar": "missed, with an error in a change of 2.7% among films, against a bar of 2% and 22% for predicting no change", "least_change_taken_as_resolved": "4%"}, "mean coordination number": {"bar": "missed, with an error in a change of 13% (15% among films), against a bar of 10% and 69% for predicting no change", "least_change_taken_as_resolved": "17%"}}}, "atoms_in_the_cell": {"Al": 7, "O": 68, "Ta": 23}, "density_g_per_cm3": 6.195, "youngs_modulus_gpa": 66.911, "mean_coordination": 4.933, "mean_bond_length_angstrom": 1.887, "formation_energy_ev_per_atom": -3.028, "bulk_modulus_gpa": 43.091, "shear_modulus_gpa": 26.954, "failures": [], "structure_from_the_learned_potential": {"cubic_cell_side_angstrom": 11.386, "positions_angstrom": {"Al": [[8.969, 4.294, 7.148], [0.56, 3.352, 7.452], [0.938, 8.804, 0.435], [1.103, 9.602, 6.262], [9.779, 8.229, 3.021], [6.536, 9.274, 0.737], [5.885, 7.099, 9.937]], "O": [[4.076, 1.307, 1.363], [2.521, 3.405, 0.827], [1.437, 3.489, 8.919], [7.926, 5.733, 7.08], [10.981, 7.074, 3.434], [8.866, 3.222, 5.756], [10.611, 9.7, 2.679], [1.495, 3.469, 6.011], [0.566, 8.422, 7.479], [6.014, 5.369, 9.512], [3.527, 7.027, 3.846], [4.632, 2.282, 3.91], [8.239, 5.536, 10.892], [6.685, 0.882, 0.585], [8.289, 2.489, 11.218], [4.537, 3.544, 7.516], [8.727, 3.566, 8.693], [4.392, 4.549, 2.561], [9.366, 9.579, 8.481], [10.578, 6.899, 8.883], [7.439, 8.837, 6.432], [3.419, 0.337, 9.972], [7.234, 11.15, 9.556], [0.452, 10.655, 9.062], [6.313, 6.213, 2.417], [6.543, 7.54, 0.157], [1.011, 1.761, 10.848], [8.073, 10.044, 0.405], [6.179, 7.335, 4.826], [9.741, 0.723, 1.201], [3.339, 4.686, 10.019], [8.224, 5.609, 4.479], [11.244, 10.787, 6.486], [8.593, 0.36, 6.97], [0.917, 0.692, 2.703], [6.35, 9.219, 2.512], [1.409, 8.758, 4.778], [4.156, 7.296, 9.849], [1.523, 8.263, 10.145], [10.855, 3.892, 10.996], [2.677, 10.06, 6.93], [9.837, 0.866, 4.378], [8.935, 7.527, 1.653], [7.308, 11.096, 4.565], [10.736, 4.716, 7.251], [1.625, 8.04, 1.806], [5.162, 10.151, 0.089], [1.69, 5.423, 3.085], [3.812, 1.224, 6.219], [1.482, 10.464, 0.43], [5.237, 2.369, 10.194], [1.83, 6.21, 8.053], [0.975, 5.999, 5.425], [7.779, 2.444, 3.637], [5.633, 10.58, 7.556], [10.675, 3.786, 3.772], [10.981, 1.919, 7.616], [6.734, 8.349, 9.035], [9.67, 0.561, 9.735], [8.454, 8.436, 4.164], [2.086, 2.901, 3.537], [4.869, 9.906, 4.891], [10.7, 8.8, 11.107], [8.547, 4.642, 1.973], [5.059, 4.658, 5.161], [9.935, 7.226, 6.137], [6.509, 2.023, 6.043], [1.328, 5.706, 11.008]], "Ta": [[1.022, 4.233, 4.351], [1.371, 3.774, 10.752], [4.239, 10.811, 6.388], [10.306, 0.249, 7.893], [6.661, 9.301, 4.294], [10.651, 0.17, 2.759], [9.066, 3.898, 10.463], [1.451, 7.344, 3.514], [10.898, 8.678, 9.268], [8.201, 1.264, 5.232], [8.431, 0.403, 11.201], [8.797, 3.998, 3.744], [7.744, 6.267, 1.21], [1.615, 0.132, 10.347], [4.863, 3.933, 9.288], [2.431, 6.613, 9.755], [4.991, 0.626, 11.289], [3.537, 2.904, 2.373], [5.013, 5.987, 3.813], [7.352, 9.862, 8.239], [0.126, 6.561, 7.032], [4.901, 2.771, 5.698], [8.079, 7.078, 5.807]]}}, "structure_relaxed_by_dft": {"cubic_cell_side_angstrom": 11.339, "positions_angstrom": {"Al": [[8.95, 4.271, 7.137], [0.607, 3.339, 7.388], [0.964, 8.776, 0.412], [1.077, 9.559, 6.236], [9.723, 8.189, 3.028], [6.53, 9.235, 0.73], [5.888, 7.105, 9.87]], "O": [[4.041, 1.248, 1.303], [2.54, 3.401, 0.815], [1.427, 3.479, 8.884], [7.902, 5.702, 7.073], [10.923, 7.018, 3.396], [8.799, 3.194, 5.758], [10.533, 9.674, 2.719], [1.598, 3.482, 5.982], [0.538, 8.385, 7.446], [6.017, 5.371, 9.478], [3.503, 6.983, 3.821], [4.614, 2.236, 3.899], [8.25, 5.546, 10.812], [6.663, 0.825, 0.703], [8.178, 2.487, 11.201], [4.528, 3.532, 7.517], [8.754, 3.536, 8.682], [4.386, 4.491, 2.549], [9.318, 9.579, 8.46], [10.505, 6.851, 8.823], [7.374, 8.836, 6.408], [3.448, 0.318, 9.866], [7.128, 11.192, 9.559], [0.428, 10.615, 9.014], [6.3, 6.184, 2.404], [6.517, 7.514, 0.147], [1.038, 1.746, 10.795], [8.074, 9.99, 0.376], [6.124, 7.297, 4.831], [9.733, 0.753, 1.224], [3.328, 4.69, 9.989], [8.144, 5.575, 4.468], [11.16, 10.732, 6.437], [8.514, 0.347, 6.975], [0.98, 0.631, 2.747], [6.328, 9.193, 2.493], [1.378, 8.724, 4.752], [4.158, 7.289, 9.755], [1.515, 8.256, 10.062], [10.814, 3.853, 11.043], [2.632, 9.993, 6.937], [9.801, 0.898, 4.388], [8.902, 7.522, 1.635], [7.288, 11.044, 4.545], [10.72, 4.678, 7.171], [1.636, 7.996, 1.776], [5.154, 10.064, 0.035], [1.671, 5.381, 3.021], [3.705, 1.228, 6.205], [1.516, 10.428, 0.423], [5.269, 2.374, 10.196], [1.822, 6.181, 7.991], [0.999, 5.989, 5.366], [7.704, 2.436, 3.631], [5.584, 10.562, 7.547], [10.624, 3.755, 3.779], [10.973, 1.911, 7.53], [6.742, 8.36, 8.991], [9.621, 0.614, 9.7], [8.394, 8.369, 4.16], [2.057, 2.845, 3.481], [4.823, 9.882, 4.881], [10.664, 8.75, 11.077], [8.532, 4.61, 1.934], [5.037, 4.62, 5.136], [9.882, 7.188, 6.085], [6.427, 1.97, 6.039], [1.299, 5.715, 10.934]], "Ta": [[1.038, 4.199, 4.313], [1.368, 3.767, 10.722], [4.176, 10.774, 6.382], [10.265, 0.258, 7.866], [6.603, 9.274, 4.288], [10.636, 0.184, 2.791], [9.039, 3.872, 10.463], [1.444, 7.302, 3.489], [10.838, 8.63, 9.233], [8.146, 1.28, 5.226], [8.405, 0.429, 11.196], [8.745, 3.984, 3.718], [7.727, 6.252, 1.184], [1.644, 0.124, 10.274], [4.869, 3.929, 9.281], [2.434, 6.595, 9.686], [5.025, 0.593, 11.199], [3.545, 2.828, 2.355], [4.993, 5.94, 3.783], [7.314, 9.912, 8.21], [0.117, 6.536, 6.968], [4.823, 2.75, 5.7], [7.997, 7.058, 5.798]]}}, "run_times": ["melt and quench on the learned potential PET-MAD-S 1.6 (with VASP's single points, to correct its pressure), 6 runs (98 to 104 atoms): 5,158 to 8,395 s each on 4 vCPUs (AMD EPYC, Intel Xeon).", "r²SCAN+rVV10 relaxation in VASP, 6 runs (98 to 104 atoms): 467 to 1,814 s each on 16 vCPUs (AMD EPYC, Intel Xeon).", "r²SCAN response to a field in VASP, 4 runs (98 to 104 atoms): 1,329 to 3,364 s each on 16 vCPUs (AMD EPYC, Intel Xeon).", "r²SCAN+rVV10 force constants in VASP, 4 runs (98 to 104 atoms): 496 to 517 s each on 16 vCPUs (AMD EPYC, Intel Xeon).", "r²SCAN+rVV10 elastic constants in VASP, 6 runs (98 to 104 atoms): 784 to 1,421 s each on 16 vCPUs (AMD EPYC, Intel Xeon).", "HSE06 levels in VASP, 4 runs (98 to 104 atoms): 141 to 298 s each on 16 vCPUs (AMD EPYC, Intel Xeon).", "r²SCAN optical spectrum in VASP, 4 runs (98 to 104 atoms): 467 to 508 s each on 16 vCPUs (AMD EPYC, Intel Xeon).", "r²SCAN response to a field in VASP (again, by damped steps, as the Born charges had missed their sum rule) (104 atoms): 1,782 s on 16 vCPUs (Intel Xeon)."]}